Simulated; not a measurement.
{"series": "A free film of a compound in the phase monoclinic (P2₁/c) with (111) faces, 8 layers of cations thick, at its crystal's own lattice, with 4 × (H2O taken up) on each face of the cell", "what_changes": "the compound", "about": "These values are gathered from the members' own records, and the series may have further members that aren't given here. A pair of members is compared in the methods that have both. The methods disagree on it if two put it in opposite orders, each by more than any stated margin, and it's otherwise too close to tell if one is within that margin. Signs are counted likewise. A percentage is null where the mean size is within the margin. Agreement between methods doesn't show that they're right.", "quantities": [{"quantity": "the mean surface energy of its two faces, against free H2O at 0 K, in J/m²", "methods_and_checks": ["Single points, in VASP unless another code is named, on r²SCAN+rVV10 structures that the learned potential PET-MAD searched, at 0 K with static nuclei. One-shot HSE06 is HSE06's energy and levels on r²SCAN+rVV10's orbitals, without self-consistency. r²SCAN+rVV10's adsorption energies of water, with no vibrations, against 10 heats measured on oxides' powders: 39% off on average (our mark is 25%), and 10 are too large in size; the changes between them are 59% off (mark 50%), and 26 of 33 go the right way. This missed our marks. r²SCAN+rVV10's adsorption energies of water and ammonia, with no vibrations, against 6 from thermal desorption off single faces of TiO2 and MgO: 24% off on average (our mark is 25%), and 5 are too large in size; the changes between them are 40% off (mark 50%), and 6 of 6 go the right way. This met our marks. r²SCAN+rVV10's surface energies with water, against 7 measured on powders: 62% off on average (our mark is 25%), and 0 are too large in size; the changes between them are 92% off (mark 50%), and 13 of 17 go the right way. This missed our marks. A search with twice the effort, from another seed, found a lower form, by over 0.02 J/m², in 3 of 34 films with an ending or moved ions that keep their phase. The largest gain was 0.09 J/m², or 8% of their mean surface energy. The records give the forms so found, but a film with no such start may have missed as much."], "members": [{"member": "HfO2", "r²SCAN+rVV10": -0.156, "r²SCAN": -0.192, "PBEsol": -0.239, "LDA": -0.533, "one-shot HSE06": -0.066}, {"member": "ZrO2", "r²SCAN+rVV10": -0.164, "r²SCAN": -0.194, "PBEsol": -0.23, "LDA": -0.512, "one-shot HSE06": -0.071}, {"member": "Hf0.5Zr0.5O2", "r²SCAN+rVV10": -0.161, "r²SCAN": -0.194, "PBEsol": -0.236, "LDA": -0.524, "one-shot HSE06": -0.069}], "agreement": {"margin": 0.02, "all methods": {"on_each_member's_sign": {"agree": 3, "disagree": 0}, "on_each_pair's_order": {"agree": 0, "disagree": 0, "too_close_to_tell": 3}}, "r²SCAN against r²SCAN+rVV10": {"on_each_member's_sign": {"agree": 3, "disagree": 0}, "on_each_pair's_order": {"agree": 0, "disagree": 0, "too_close_to_tell": 3}, "mean_difference": -0.033, "mean_absolute_difference_as_percent_of_the_mean_size": 20.6, "mean_absolute_difference_in_changes_between_members_as_percent_of_their_mean_size": null}, "PBEsol against r²SCAN+rVV10": {"on_each_member's_sign": {"agree": 3, "disagree": 0}, "on_each_pair's_order": {"agree": 0, "disagree": 0, "too_close_to_tell": 3}, "mean_difference": -0.0747, "mean_absolute_difference_as_percent_of_the_mean_size": 46.6, "mean_absolute_difference_in_changes_between_members_as_percent_of_their_mean_size": null}, "LDA against r²SCAN+rVV10": {"on_each_member's_sign": {"agree": 3, "disagree": 0}, "on_each_pair's_order": {"agree": 0, "disagree": 0, "too_close_to_tell": 3}, "mean_difference": -0.363, "mean_absolute_difference_as_percent_of_the_mean_size": 226.2, "mean_absolute_difference_in_changes_between_members_as_percent_of_their_mean_size": null}, "one-shot HSE06 against r²SCAN+rVV10": {"on_each_member's_sign": {"agree": 3, "disagree": 0}, "on_each_pair's_order": {"agree": 0, "disagree": 0, "too_close_to_tell": 3}, "mean_difference": 0.0917, "mean_absolute_difference_as_percent_of_the_mean_size": 57.2, "mean_absolute_difference_in_changes_between_members_as_percent_of_their_mean_size": null}}}, {"quantity": "the film's energy over the compound's usual crystal, against free H2O at 0 K, in meV per cation", "methods_and_checks": ["Single points, in VASP unless another code is named, on r²SCAN+rVV10 structures that the learned potential PET-MAD searched, at 0 K with static nuclei. One-shot HSE06 is HSE06's energy and levels on r²SCAN+rVV10's orbitals, without self-consistency. r²SCAN+rVV10's adsorption energies of water, with no vibrations, against 10 heats measured on oxides' powders: 39% off on average (our mark is 25%), and 10 are too large in size; the changes between them are 59% off (mark 50%), and 26 of 33 go the right way. This missed our marks. r²SCAN+rVV10's adsorption energies of water and ammonia, with no vibrations, against 6 from thermal desorption off single faces of TiO2 and MgO: 24% off on average (our mark is 25%), and 5 are too large in size; the changes between them are 40% off (mark 50%), and 6 of 6 go the right way. This met our marks. r²SCAN+rVV10's surface energies with water, against 7 measured on powders: 62% off on average (our mark is 25%), and 0 are too large in size; the changes between them are 92% off (mark 50%), and 13 of 17 go the right way. This missed our marks. A search with twice the effort, from another seed, found a lower form, by over 0.02 J/m², in 3 of 34 films with an ending or moved ions that keep their phase. The largest gain was 0.09 J/m², or 8% of their mean surface energy. The records give the forms so found, but a film with no such start may have missed as much."], "members": [{"member": "HfO2", "r²SCAN+rVV10": -29.5, "r²SCAN": -36.4, "PBEsol": -45.4, "LDA": -101.1, "one-shot HSE06": -12.5}, {"member": "ZrO2", "r²SCAN+rVV10": -31.6, "r²SCAN": -37.4, "PBEsol": -44.4, "LDA": -98.7, "one-shot HSE06": -13.7}, {"member": "Hf0.5Zr0.5O2", "r²SCAN+rVV10": -30.7, "r²SCAN": -37.1, "PBEsol": -45.1, "LDA": -100.1, "one-shot HSE06": -13.1}], "agreement": {"margin": 3.0, "all methods": {"on_each_member's_sign": {"agree": 3, "disagree": 0}, "on_each_pair's_order": {"agree": 0, "disagree": 0, "too_close_to_tell": 3}}, "r²SCAN against r²SCAN+rVV10": {"on_each_member's_sign": {"agree": 3, "disagree": 0}, "on_each_pair's_order": {"agree": 0, "disagree": 0, "too_close_to_tell": 3}, "mean_difference": -6.37, "mean_absolute_difference_as_percent_of_the_mean_size": 20.8, "mean_absolute_difference_in_changes_between_members_as_percent_of_their_mean_size": null}, "PBEsol against r²SCAN+rVV10": {"on_each_member's_sign": {"agree": 3, "disagree": 0}, "on_each_pair's_order": {"agree": 0, "disagree": 0, "too_close_to_tell": 3}, "mean_difference": -14.4, "mean_absolute_difference_as_percent_of_the_mean_size": 46.9, "mean_absolute_difference_in_changes_between_members_as_percent_of_their_mean_size": null}, "LDA against r²SCAN+rVV10": {"on_each_member's_sign": {"agree": 3, "disagree": 0}, "on_each_pair's_order": {"agree": 0, "disagree": 0, "too_close_to_tell": 3}, "mean_difference": -69.4, "mean_absolute_difference_as_percent_of_the_mean_size": 226.7, "mean_absolute_difference_in_changes_between_members_as_percent_of_their_mean_size": null}, "one-shot HSE06 against r²SCAN+rVV10": {"on_each_member's_sign": {"agree": 3, "disagree": 0}, "on_each_pair's_order": {"agree": 0, "disagree": 0, "too_close_to_tell": 3}, "mean_difference": 17.5, "mean_absolute_difference_as_percent_of_the_mean_size": 57.2, "mean_absolute_difference_in_changes_between_members_as_percent_of_their_mean_size": null}}}, {"quantity": "the film's gap, in eV", "methods_and_checks": ["Single points, in VASP unless another code is named, on r²SCAN+rVV10 structures that the learned potential PET-MAD searched, at 0 K with static nuclei. One-shot HSE06 is HSE06's energy and levels on r²SCAN+rVV10's orbitals, without self-consistency. The crystals' ionisation energies in HSE06, one-shot or self-consistent, against 9 from photoemission on oxides and GaN: 7% off on average (our mark is 10%), and 3 are too large in size; the changes between them are 71% off (mark 50%), and 24 of 27 go the right way. This missed our marks. A search with twice the effort, from another seed, found a lower form, by over 0.02 J/m², in 3 of 34 films with an ending or moved ions that keep their phase. The largest gain was 0.09 J/m², or 8% of their mean surface energy. The records give the forms so found, but a film with no such start may have missed as much. With hydrogen on the faces, the levels depend on which of several nearly tied arrangements is lowest. In 33 of our first 94 watered films with several forms, those within 0.1 eV of each other differed by over 0.5 eV in the vacuum's step, and by up to 1.9 eV, or 30% of an ionisation energy. One-shot gaps are wider than self-consistent ones by 10% in TiO2, 32% in CeO2, and within 5% of them in our other compounds that had both."], "members": [{"member": "HfO2", "r²SCAN+rVV10": 4.62, "one-shot HSE06": 5.82}, {"member": "ZrO2", "r²SCAN+rVV10": 4.21, "one-shot HSE06": 5.38}, {"member": "Hf0.5Zr0.5O2", "r²SCAN+rVV10": 4.32, "one-shot HSE06": 5.5}], "agreement": {"margin": 0.05, "one-shot HSE06 against r²SCAN+rVV10": {"on_each_member's_sign": {"agree": 3, "disagree": 0}, "on_each_pair's_order": {"agree": 3, "disagree": 0}, "mean_difference": 1.18, "mean_absolute_difference_as_percent_of_the_mean_size": 27.0, "mean_absolute_difference_in_changes_between_members_as_percent_of_their_mean_size": 7.3}}}, {"quantity": "the crystal's ionisation energy through the film's faces, as their mean, in eV", "methods_and_checks": ["Single points, in VASP unless another code is named, on r²SCAN+rVV10 structures that the learned potential PET-MAD searched, at 0 K with static nuclei. One-shot HSE06 is HSE06's energy and levels on r²SCAN+rVV10's orbitals, without self-consistency. The crystals' ionisation energies in HSE06, one-shot or self-consistent, against 9 from photoemission on oxides and GaN: 7% off on average (our mark is 10%), and 3 are too large in size; the changes between them are 71% off (mark 50%), and 24 of 27 go the right way. This missed our marks. A search with twice the effort, from another seed, found a lower form, by over 0.02 J/m², in 3 of 34 films with an ending or moved ions that keep their phase. The largest gain was 0.09 J/m², or 8% of their mean surface energy. The records give the forms so found, but a film with no such start may have missed as much. With hydrogen on the faces, the levels depend on which of several nearly tied arrangements is lowest. In 33 of our first 94 watered films with several forms, those within 0.1 eV of each other differed by over 0.5 eV in the vacuum's step, and by up to 1.9 eV, or 30% of an ionisation energy. One-shot gaps are wider than self-consistent ones by 10% in TiO2, 32% in CeO2, and within 5% of them in our other compounds that had both."], "members": [{"member": "HfO2", "r²SCAN+rVV10": 6.32, "one-shot HSE06": 7.05}, {"member": "ZrO2", "r²SCAN+rVV10": 6.42, "one-shot HSE06": 7.15}, {"member": "Hf0.5Zr0.5O2", "r²SCAN+rVV10": 6.37, "one-shot HSE06": 7.1}], "agreement": {"margin": 0.05, "one-shot HSE06 against r²SCAN+rVV10": {"on_each_member's_sign": {"agree": 3, "disagree": 0}, "on_each_pair's_order": {"agree": 1, "disagree": 0, "too_close_to_tell": 2}, "mean_difference": 0.73, "mean_absolute_difference_as_percent_of_the_mean_size": 11.5, "mean_absolute_difference_in_changes_between_members_as_percent_of_their_mean_size": 0.0}}}, {"quantity": "the energy of the change from the bare film, against free H2O at 0 K, in eV for each (H2O taken up)", "methods_and_checks": ["Single points, in VASP unless another code is named, on r²SCAN+rVV10 structures that the learned potential PET-MAD searched, at 0 K with static nuclei. One-shot HSE06 is HSE06's energy and levels on r²SCAN+rVV10's orbitals, without self-consistency. r²SCAN+rVV10's adsorption energies of water, with no vibrations, against 10 heats measured on oxides' powders: 39% off on average (our mark is 25%), and 10 are too large in size; the changes between them are 59% off (mark 50%), and 26 of 33 go the right way. This missed our marks. r²SCAN+rVV10's adsorption energies of water and ammonia, with no vibrations, against 6 from thermal desorption off single faces of TiO2 and MgO: 24% off on average (our mark is 25%), and 5 are too large in size; the changes between them are 40% off (mark 50%), and 6 of 6 go the right way. This met our marks. r²SCAN+rVV10's surface energies with water, against 7 measured on powders: 62% off on average (our mark is 25%), and 0 are too large in size; the changes between them are 92% off (mark 50%), and 13 of 17 go the right way. This missed our marks. A search with twice the effort, from another seed, found a lower form, by over 0.02 J/m², in 3 of 34 films with an ending or moved ions that keep their phase. The largest gain was 0.09 J/m², or 8% of their mean surface energy. The records give the forms so found, but a film with no such start may have missed as much."], "members": [{"member": "HfO2", "r²SCAN+rVV10": -1.43, "r²SCAN": -1.272, "PBEsol": -1.244, "LDA": -1.652, "one-shot HSE06": -1.074}, {"member": "ZrO2", "r²SCAN+rVV10": -1.333, "r²SCAN": -1.183, "PBEsol": -1.167, "LDA": -1.566, "one-shot HSE06": -1.013}, {"member": "Hf0.5Zr0.5O2", "r²SCAN+rVV10": -1.38, "r²SCAN": -1.225, "PBEsol": -1.204, "LDA": -1.609, "one-shot HSE06": -1.041}], "agreement": {"margin": 0.03, "all methods": {"on_each_member's_sign": {"agree": 3, "disagree": 0}, "on_each_pair's_order": {"agree": 2, "disagree": 0, "too_close_to_tell": 1}}, "r²SCAN against r²SCAN+rVV10": {"on_each_member's_sign": {"agree": 3, "disagree": 0}, "on_each_pair's_order": {"agree": 3, "disagree": 0}, "mean_difference": 0.154, "mean_absolute_difference_as_percent_of_the_mean_size": 11.2, "mean_absolute_difference_in_changes_between_members_as_percent_of_their_mean_size": 8.2}, "PBEsol against r²SCAN+rVV10": {"on_each_member's_sign": {"agree": 3, "disagree": 0}, "on_each_pair's_order": {"agree": 3, "disagree": 0}, "mean_difference": 0.176, "mean_absolute_difference_as_percent_of_the_mean_size": 12.7, "mean_absolute_difference_in_changes_between_members_as_percent_of_their_mean_size": 20.6}, "LDA against r²SCAN+rVV10": {"on_each_member's_sign": {"agree": 3, "disagree": 0}, "on_each_pair's_order": {"agree": 3, "disagree": 0}, "mean_difference": -0.228, "mean_absolute_difference_as_percent_of_the_mean_size": 16.5, "mean_absolute_difference_in_changes_between_members_as_percent_of_their_mean_size": 11.3}, "one-shot HSE06 against r²SCAN+rVV10": {"on_each_member's_sign": {"agree": 3, "disagree": 0}, "on_each_pair's_order": {"agree": 2, "disagree": 0, "too_close_to_tell": 1}, "mean_difference": 0.338, "mean_absolute_difference_as_percent_of_the_mean_size": 24.5, "mean_absolute_difference_in_changes_between_members_as_percent_of_their_mean_size": 37.1}}}, {"quantity": "the mean surface stress, in N/m", "methods_and_checks": ["Single points, in VASP unless another code is named, on r²SCAN+rVV10 structures that the learned potential PET-MAD searched, at 0 K with static nuclei. One-shot HSE06 is HSE06's energy and levels on r²SCAN+rVV10's orbitals, without self-consistency. It hasn't been checked against measurements. A search with twice the effort, from another seed, found a lower form, by over 0.02 J/m², in 3 of 34 films with an ending or moved ions that keep their phase. The largest gain was 0.09 J/m², or 8% of their mean surface energy. The records give the forms so found, but a film with no such start may have missed as much."], "members": [{"member": "HfO2", "r²SCAN+rVV10": 0.37}, {"member": "ZrO2", "r²SCAN+rVV10": 0.33}, {"member": "Hf0.5Zr0.5O2", "r²SCAN+rVV10": 0.34}]}]}